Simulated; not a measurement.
{"formula": "C12H10Br3N3O2", "space_group": "P-1", "property": "electric field gradients and quadrupole couplings", "method": {"name": "r²SCAN+rVV10", "program": "dft", "known_error": "In our tests on 74 crystals, 83 quadrupole couplings of various elements lay typically 10% from the measured ones, and within 25% four times in five, though small ones can be far off."}, "notes": ["The gradients are for atoms at rest. Vzz is the tensor's principal value of largest size. A coupling is the size of eQVzz/h, for the isotope's tabulated quadrupole moment Q (Stone, IAEA, INDC(NDS)-0833, 2021). A site's number counts its element's sites in the structure's order.", "Our tests had no ²H, and no ¹⁴N in a molecule. Where water or a CH₃, NH₃ or NH₄ group turns, a measured coupling is an average, and can be far smaller."], "caution": "Some of these results are doubtful; see the notes after them.", "values": {"sites": {"C1": {"Vzz_1e21_V_per_m2": 3.26, "asymmetry": 0.19}, "C2": {"Vzz_1e21_V_per_m2": -3.72, "asymmetry": 0.4}, "C3": {"Vzz_1e21_V_per_m2": 4.39, "asymmetry": 0.14}, "C4": {"Vzz_1e21_V_per_m2": 2.45, "asymmetry": 0.52}, "C5": {"Vzz_1e21_V_per_m2": -2.11, "asymmetry": 0.14}, "C6": {"Vzz_1e21_V_per_m2": -3.01, "asymmetry": 0.06}, "C7": {"Vzz_1e21_V_per_m2": 2.88, "asymmetry": 0.12}, "C8": {"Vzz_1e21_V_per_m2": 2.01, "asymmetry": 0.3}, "C9": {"Vzz_1e21_V_per_m2": 3.5, "asymmetry": 0.33}, "C10": {"Vzz_1e21_V_per_m2": 2.87, "asymmetry": 0.9}, "C11": {"Vzz_1e21_V_per_m2": 2.61, "asymmetry": 0.52}, "C12": {"Vzz_1e21_V_per_m2": 1.75, "asymmetry": 0.74}, "H1": {"Vzz_1e21_V_per_m2": 2.85, "asymmetry": 0.11, "isotope": "2H", "quadrupole_coupling_size_MHz": 0.197, "highest_NQR_line_MHz": 0.153}, "H2": {"Vzz_1e21_V_per_m2": 2.85, "asymmetry": 0.07, "isotope": "2H", "quadrupole_coupling_size_MHz": 0.197, "highest_NQR_line_MHz": 0.151}, "H3": {"Vzz_1e21_V_per_m2": 2.67, "asymmetry": 0.04, "isotope": "2H", "quadrupole_coupling_size_MHz": 0.184, "highest_NQR_line_MHz": 0.14}, "H4": {"Vzz_1e21_V_per_m2": 2.81, "asymmetry": 0.19, "isotope": "2H", "quadrupole_coupling_size_MHz": 0.194, "highest_NQR_line_MHz": 0.155}, "H5": {"Vzz_1e21_V_per_m2": 2.81, "asymmetry": 0.09, "isotope": "2H", "quadrupole_coupling_size_MHz": 0.194, "highest_NQR_line_MHz": 0.15}, "H6": {"Vzz_1e21_V_per_m2": 2.79, "asymmetry": 0.04, "isotope": "2H", "quadrupole_coupling_size_MHz": 0.192, "highest_NQR_line_MHz": 0.146}, "H7": {"Vzz_1e21_V_per_m2": 3.29, "asymmetry": 0.17, "isotope": "2H", "quadrupole_coupling_size_MHz": 0.227, "highest_NQR_line_MHz": 0.18}, "H8": {"Vzz_1e21_V_per_m2": 3.47, "asymmetry": 0.17, "isotope": "2H", "quadrupole_coupling_size_MHz": 0.24, "highest_NQR_line_MHz": 0.19}, "H9": {"Vzz_1e21_V_per_m2": 3.86, "asymmetry": 0.12, "isotope": "2H", "quadrupole_coupling_size_MHz": 0.267, "highest_NQR_line_MHz": 0.209}, "H10": {"Vzz_1e21_V_per_m2": 3.82, "asymmetry": 0.12, "isotope": "2H", "quadrupole_coupling_size_MHz": 0.264, "highest_NQR_line_MHz": 0.206}, "O1": {"Vzz_1e21_V_per_m2": -14.2, "asymmetry": 0.38, "isotope": "17O", "quadrupole_coupling_size_MHz": 8.81, "highest_NQR_line_MHz": 2.57}, "O2": {"Vzz_1e21_V_per_m2": -14.4, "asymmetry": 0.8, "isotope": "17O", "quadrupole_coupling_size_MHz": 8.92, "highest_NQR_line_MHz": 2.44}, "N1": {"Vzz_1e21_V_per_m2": -3.3, "asymmetry": 0.33, "isotope": "14N", "quadrupole_coupling_size_MHz": 1.63, "highest_NQR_line_MHz": 1.36}, "N2": {"Vzz_1e21_V_per_m2": -5.92, "asymmetry": 0.47, "isotope": "14N", "quadrupole_coupling_size_MHz": 2.93, "highest_NQR_line_MHz": 2.54}, "N3": {"Vzz_1e21_V_per_m2": -7.73, "asymmetry": 0.45, "isotope": "14N", "quadrupole_coupling_size_MHz": 3.82, "highest_NQR_line_MHz": 3.29}, "Br1": {"Vzz_1e21_V_per_m2": -5.75, "asymmetry": 0.54, "Vzz_axis": "at 84° to the line to its nearest atom, an H", "isotope": "79Br", "quadrupole_coupling_size_MHz": 42.9, "highest_NQR_line_MHz": 22.5}, "Br2": {"Vzz_1e21_V_per_m2": 81.6, "asymmetry": 0.14, "Vzz_axis": "towards a neighbouring C", "isotope": "79Br", "quadrupole_coupling_size_MHz": 609, "highest_NQR_line_MHz": 306}, "Br3": {"Vzz_1e21_V_per_m2": 75.8, "asymmetry": 0.14, "Vzz_axis": "towards a neighbouring C", "isotope": "79Br", "quadrupole_coupling_size_MHz": 566, "highest_NQR_line_MHz": 284}}}, "structure": {"cell": {"a": 7.275, "b": 9.707, "c": 10.575, "alpha": 88.63, "beta": 74.32, "gamma": 71.86}, "sites": [["C", "2i", 0.1063, 0.2345, 0.4699], ["C", "2i", 0.1067, 0.1752, 0.3533], ["C", "2i", 0.1855, 0.3475, 0.4696], ["C", "2i", 0.2119, 0.1495, 0.1144], ["C", "2i", 0.2204, 0.2338, 0.0044], ["C", "2i", 0.2364, 0.3484, 0.2358], ["C", "2i", 0.2366, 0.0005, 0.0972], ["C", "2i", 0.2349, 0.1735, 0.8824], ["C", "2i", 0.2409, 0.4085, 0.3516], ["C", "2i", 0.2559, 0.029, 0.8678], ["C", "2i", 0.2554, 0.4323, 0.1176], ["C", "2i", 0.2608, 0.9359, 0.973], ["H", "2i", 0.0387, 0.0924, 0.3496], ["H", "2i", 0.0391, 0.193, 0.5605], ["H", "2i", 0.1919, 0.3936, 0.5602], ["H", "2i", 0.2375, 0.4299, 0.9287], ["H", "2i", 0.2412, 0.2404, 0.7989], ["H", "2i", 0.2836, 0.5063, 0.345], ["H", "2i", 0.2821, 0.7261, 0.0273], ["H", "2i", 0.2887, 0.7537, 0.8664], ["H", "2i", 0.3323, 0.6706, 0.5441], ["H", "2i", 0.4755, 0.6523, 0.4052], ["O", "2i", 0.2795, 0.5516, 0.1203], ["O", "2i", 0.3617, 0.7234, 0.4656], ["N", "2i", 0.1888, 0.2219, 0.2356], ["N", "2i", 0.2276, 0.3732, 0.0127], ["N", "2i", 0.3005, 0.7913, 0.9515], ["Br", "2i", 0.2702, 0.5378, 0.7342], ["Br", "2i", 0.2739, 0.8679, 0.23], ["Br", "2i", 0.3098, 0.9458, 0.6961]], "relaxed_in": "r²SCAN+rVV10", "starting_structure": "a measured one from the Crystallography Open Database"}, "ground_state": {"method": "r²SCAN+rVV10", "program": "dft", "energy_above_hull_meV_per_atom": 262, "magnetic_order": "none"}, "notes_on_the_results": {"notes": ["By Löwdin's projections, Br1's p orbital along the axis of Vzz holds 1.93 electrons, and the two across it 1.87 each on average; Br2's p orbital along the axis of Vzz holds 1.15 electrons, and the two across it 1.92 each on average; Br3's p orbital along the axis of Vzz holds 1.18 electrons, and the two across it 1.93 each on average. These counts move charge from anions to cations, so they compare only between sites with like neighbours, and to about 0.03 electron. In our tests such counts followed large changes of a gradient, but not always those of about 10%.", "Where the asymmetry is near 1, Vzz's sign and axis say little.", "The remaining notes are on the crystal's structure and ground state.", "Its volume ends 5% smaller than in the measured structure from which it began. The calculation leaves out thermal and zero-point expansion.", "In our tests on crystals of molecules, so narrow a gap in r²SCAN+rVV10 was typically 25 to 40% narrower than HSE06's, which may itself be too narrow."]}, "run_times": {"this_property": ["r²SCAN+rVV10 single point with electric field gradients (60 atoms, 60 k-points): 23 s on 16 vCPUs (AMD EPYC).", "r²SCAN+rVV10 single point (60 atoms, 60 k-points): 45 s on 16 vCPUs (AMD EPYC).", "Together these used 18 vCPU-minutes."]}}